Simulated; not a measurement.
{"formula": "Ag2VO2(AsO4)", "space_group": "P-1", "property": "point defect", "of": {"defect": "V on As's site"}, "method": {"name": "r²SCAN supercell at one k-point, searched from several starting structures in PBEsol, relaxed in VASP, given its energies by single points in our DFT code, corrected for its size, and set against HSE06's band edges", "program": "VASP 6.6.1 for the supercells' structures, with our DFT code for their energies, our DFT code for the band edges and the permittivity, and pydefect 0.10.1 for the correction", "known_error": "This sort of defect wasn't checked systematically, but donors' levels deeper than 0.1 eV were 0.4 eV from measured ones on average, and anion vacancies' 0.6 eV; formation energies were 0.5 eV off for Schottky and Frenkel pairs, nearly all in halides, and a like calculation of neutral oxygen vacancies was 0.8 eV off. All those tests but the oxygen vacancies' had VASP's energies for the supercells, and not our DFT code's. The cells weren't relaxed again in our DFT code, which would usually change the energies only slightly."}, "notes": ["Charges from +2 to −2 were calculated, in a supercell of 100 atoms whose images lie 9.8 Å apart. There, at one mean-value k-point, away from Γ, VASP relaxed 24 defect structures with PBEsol, and then, with r²SCAN, the best at each charge that the defect held. A relaxation stops, often at its first step in the second functional, once it is predicted to gain under 4 meV more in the first or 8 meV in the second, and that gain is counted. One that runs out of steps may have up to 50 meV left. The size correction (after Kumagai and Oba) uses a static permittivity of 9 to 27 by axis.", "O₂ is taken as no richer than at 1000 K and 1 bar, and all else is at 0 K.", "An electron that might trap itself beside it wasn't sought. Only the nearest neighbours are listed, so longer bonds may be left out. In such a compound of V, HSE06's gap may be too wide as well as too narrow, and the levels' depths err with it. The edges' error also passes into the formation energies of charged states, and of those with a shallow or localised carrier.", "The remaining notes are on the crystal's structure and ground state.", "r²SCAN puts Cu's and Ag's filled d levels too high, so such a compound's gap is typically 0.8 to 1.5 eV too narrow, and can close."], "caution": "Some of these results are doubtful; see the notes after them.", "values": {"host_band_gap_eV": 2.91, "stable_charges": [0], "further_charges_may_be_stable": true, "transition_levels": [], "formation_energy_with_fermi_level_at_valence_band_top_eV": {"0": 0.23}, "formation_energy_with_fermi_level_in_mid_gap_eV": 0.23, "growth_for_these_energies": {"favours_the_defect": "most", "chemical_potentials_from_elements_at_0_K_eV": {"V": -5.92, "As": -1.56}, "in_equilibrium_with": ["solid AgAsO₃ from the Materials Project", "solid Ag₃AsO₄ (structure by analogy)", "solid AgV₃O₈ from Alexandria"]}}, "structure": {"cell": {"a": 6.424, "b": 6.376, "c": 7.098, "alpha": 92.69, "beta": 115.85, "gamma": 89.47}, "sites": [["Ag", "2i", 0.1098, 0.3851, 0.2106], ["Ag", "2i", 0.3136, 0.5956, 0.6514], ["V", "2i", 0.1196, 0.08, 0.7296], ["As", "2i", 0.3461, 0.8504, 0.1906], ["O", "2i", 0.0022, 0.7952, 0.4999], ["O", "2i", 0.1653, 0.9966, 0.2579], ["O", "2i", 0.2103, 0.2685, 0.9083], ["O", "2i", 0.2259, 0.8114, 0.926], ["O", "2i", 0.3963, 0.6191, 0.3075], ["O", "2i", 0.4075, 0.0053, 0.7201]], "relaxed_in": "r²SCAN", "starting_structure": "a calculated one from the Materials Project"}, "ground_state": {"method": "r²SCAN", "program": "our DFT code", "energy_above_hull_meV_per_atom": 1, "magnetic_order": "none"}, "notes_on_the_results": {"notes": ["Aligned by the mean electrostatic potential, HSE06's valence-band top lies 0.77 eV below r²SCAN's, and its conduction-band bottom 0.49 eV above r²SCAN's, whose gap is 1.65 eV with the supercell's settings. Unless it is said below, a deep level stays put while those edges move, so its depth changes by that edge's shift.", "The formation energies and levels are from single points in our DFT code with r²SCAN, at the same k-point, on the structures that VASP relaxed: the perfect cell's and the defect's at charges of +2 and 0, and also as the trapped hole distorts it. The elements' energies are our DFT code's too, as the chemical potentials are. The structures, the spins, the orbitals that decide which states count and the relaxation that follows a capture are VASP's. So are r²SCAN's own gap and band edges above, and the energy by which the perfect crystal traps a carrier, which therefore compares only roughly with the energies here.", "At a charge of 0, it has 4 O at 1.71 to 1.74 Å, where As had 4 O at 1.69 Å. At a charge of +1 the defect has the localised hole. It is shared by two Ag, which close from 3.11 to 2.86 Å and hold 33% and 30% of its orbital.", "At a charge of +2 it or the atoms near it can rearrange, but the best such structure that was found misses being stable by 0.71 eV where it comes nearest: it has 5 O at 1.69 to 1.90 Å, where As had 4 O at 1.69 Å, and lies 0.5 Å off the site, and 3 O atoms have moved 0.7 to 1.0 Å off their sites, and two O have formed a bond of 1.46 Å.", "The following capture's numbers are only for information, and aren't settled, since the energy of one of its two charges isn't. At a charge of +1 the defect can capture an electron from the conduction-band bottom, which frees 2.53 eV. The atoms then move, by 3.6 amu^½ Å in mass-weighted distance, and give 0.45 eV to phonons, so the emission peaks at 2.08 eV. Of that relaxation, 0.19 eV is the correction for the cell's size, mostly for the ions' polarisation beyond it. The motion and its forces are only those within the cell. By the forces that set off that motion, the phonons' mean energy is 55 meV, and so the Huang–Rhys factor is 8.2. That makes the band 0.37 eV wide at half its height in the cold, and 0.42 eV at 300 K. The two states' parabolas cross 2.4 eV up, which is the classical barrier to capture without light. Any error in HSE06's gap passes into these energies.", "Where V has a partly filled d or f shell, its levels are less sure, since r²SCAN misplaces such a shell. At a charge of +2 a state with two unpaired electrons lay lowest in PBEsol, but had some of its charge in a band. So the one that was kept, with no unpaired electrons, may be an excited state, and that charge more stable than it seems.", "A hole traps itself beside it by 0.39 eV, and in the perfect crystal by 0.36 eV, both by VASP, so the defect hardly binds it, and the energy and levels at a charge of +1 aren't counted.", "These numbers aren't settled, and are only for information. With the Fermi level at the valence-band top, the formation energy came out at 0.56 eV at a charge of +2 and −0.15 eV at +1. A localised carrier's energy is from an orbital of the distorted cell without it, and moves with its band edge from r²SCAN to HSE06. Counted from the valence-band top, the runs put the level (+1/0) at 0.38 eV.", "The remaining notes are on the crystal's structure and ground state.", "The crystal's relaxation moved far from the starting structure."]}, "run_times": {"this_property": ["Our DFT code, r²SCAN single point (20 atoms, 36 k-points): 11 s on 4 vCPUs (AMD EPYC).", "Our DFT code, HSE06 single point with band energies (20 atoms, 36 k-points, bands at 8 k-points): 3.4 min on 16 vCPUs (AMD EPYC).", "Our DFT code, r²SCAN single point with band energies (20 atoms, 72 k-points, bands at 4 k-points): 10 s on 16 vCPUs (AMD EPYC).", "Our DFT code, r²SCAN DFPT Γ-point phonons, permittivity and Born charges with their ground state (20 atoms, 72 k-points, further k-points of its own for the field's response): 2.2 min on 16 vCPUs (AMD EPYC).", "Our DFT code, r²SCAN DFPT Γ-point phonons with their ground state (20 atoms, 240 k-points): 4.2 min on 16 vCPUs (AMD EPYC).", "pydefect, finite-size charge corrections, 27 runs: 2 to 5 s each on 4 vCPUs, summing to 81 s.", "Our DFT code, r²SCAN single point, 4 runs (100 atoms, 1 k-point): from 51 s to 64 s on 4 vCPUs (Intel Xeon), summing to 3.8 min.", "Our DFT code, r²SCAN single point with band energies (20 atoms, 72 k-points, bands at 15 k-points): 35 s on 4 vCPUs (Intel Xeon).", "Its runs, timed or not, include those on the perfect crystal, and any on an element, but not those behind its hull of competing phases."]}}